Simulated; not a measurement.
{"formula": "CrRh12Ir3", "space_group": "P4/mmm", "property": "plasma frequency and Fermi velocity", "method": {"name": "r²SCAN", "program": "The DFT code and BoltzTraP2 26.3.1", "known_error": "In our tests on 28 metals, its plasma frequencies missed the measured ones by 13% in the median and were mostly too high, most of all in the magnets Fe and FeSn, at 1.7 and 2.6 times the measured."}, "notes": ["BoltzTraP2 interpolated the bands from 11025 irreducible k-points. The sums over the Fermi surface are at 300 K, without spin–orbit coupling. The plasma frequency is Drude's, unscreened. All electrons are taken to have one mean free path λ, which isn't calculated. Correlations that make electrons heavier are left out.", "These are the figures of the magnetic order that is given, and can change much with that order.", "The remaining notes are on the crystal's structure and ground state.", "r²SCAN puts the magnetic metals Cr, Fe and Co too low in energy beside many of their compounds, so one that has been made can seem unstable, most of all where that element is among its competing phases.", "r²SCAN can give a metal moments that are too large, or that the real one lacks, and can choose the wrong order."], "caution": "The crystal's structure or ground state is in some doubt; see the notes after the results.", "values": {"plasma_frequency_eV": 6.93, "rms_fermi_velocity_1e5_m_per_s": 4.82, "resistivity_times_mean_free_path_1e-16_ohm_m2": 5.34, "lowest_plasma_frequency_eV": 5.95, "highest_plasma_frequency_eV": 7.37, "resistivity_times_mean_free_path_along_best_axis_1e-16_ohm_m2": 4.73, "resistivity_times_mean_free_path_along_worst_axis_1e-16_ohm_m2": 7.18, "spin_polarisation_of_current_percent": 33}, "structure": {"cell": {"a": 3.803, "c": 15.234}, "sites": [["Cr", "1a", 0, 0, 0], ["Rh", "1c", 0.5, 0.5, 0], ["Rh", "1d", 0.5, 0.5, 0.5], ["Rh", "2h", 0.5, 0.5, 0.2492], ["Rh", "4i", 0, 0.5, 0.1242], ["Rh", "4i", 0, 0.5, 0.3745], ["Ir", "1b", 0, 0, 0.5], ["Ir", "2g", 0, 0, 0.2501]], "relaxed_in": "r²SCAN", "starting_structure": "a calculated one from the Alexandria database"}, "ground_state": {"method": "r²SCAN", "program": "dft", "energy_above_hull_meV_per_atom": 21, "magnetic_order": "ferromagnetic", "kind_of_order_is_decided_in_this_method": false}, "notes_on_the_results": {"notes": ["The plasma frequency is 7.37 eV in the ab plane and 5.95 along c, with a root mean square of 6.93.", "The resistivity times λ is 4.73 × 10⁻¹⁶ Ω m² in the ab plane and 7.18 along c, with a harmonic mean of 5.34.", "The mean plasma frequency is 5.66 eV for the majority spin and 4.00 eV for the minority spin, which add in squares. In these sums the two spins have 0.57 and 0.52 states per eV and atom, with root-mean-square velocities of 5.44 and 4.02 × 10⁵ m/s. With one relaxation time, the current's spin polarisation is 33%, in favour of the majority spin.", "The remaining notes are on the crystal's structure and ground state.", "The magnetic order is undecided, since the lowest states are too close to rank with confidence."]}, "run_times": {"this_property": ["r²SCAN single point with band energies, 79 runs (16 atoms, 1,296 k-points, spin-polarised): from 39 s (bands at 272 k-points) to 2.8 min (bands at 276 k-points) on 16 vCPUs, summing to 98 min.", "BoltzTraP2, band interpolation and Boltzmann transport, 5 runs (16 atoms): from 7 s (44 bands, 45 irreducible k-points) to 34 s (45 bands, 1,539 irreducible k-points) on 4 vCPUs (Intel Xeon), summing to 83 s.", "BoltzTraP2, band interpolation and Boltzmann transport, 2 runs (16 atoms, 45 bands): 95 s (4,075 irreducible k-points) and 9.4 min (11,025 irreducible k-points) on 32 vCPUs (AMD EPYC).", "Together these used 32 vCPU-hours."]}}